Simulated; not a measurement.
{"formula": "Ca2(SO4)(OH)2", "space_group": "C2/c", "property": "band gap under pressure", "method": {"name": "r²SCAN, from cells of slightly less and more volume with the shape and atoms relaxed, at 0 K", "program": "dft", "known_error": "In our tests of r²SCAN on nine mostly stiff crystals without moments, the gap's dE/d ln V was on average 1.0 eV from the measured one and its dE/dP 7 meV per GPa, though a soft crystal's error per GPa can be many times that."}, "notes": ["The remaining notes are on the crystal's structure and ground state.", "The gap in r²SCAN is typically 20 to 30% too narrow, by our tests."], "values": {"gap_slope_with_pressure_meV_per_GPa": 63.7, "gap_slope_with_log_volume_eV": -3.8, "least_direct_gap_slope_with_log_volume_eV": -3.21, "hydrostatic_bulk_modulus_GPa": 59.6}, "structure": {"cell": {"a": 11.504, "b": 8.101, "c": 6.676, "beta": 117.57}, "sites": [["Ca", "8f", 0.2482, 0.0959, 0.3168], ["H", "8f", 0.086, 0.3621, 0.1895], ["S", "4e", 0, 0.813, 0.25], ["O", "8f", 0.0495, 0.2894, 0.6239], ["O", "8f", 0.1084, 0.0795, 0.9109], ["O", "8f", 0.1773, 0.3671, 0.3005]], "relaxed_in": "r²SCAN", "starting_structure": "a calculated one from the Open Quantum Materials Database"}, "ground_state": {"method": "r²SCAN", "program": "dft", "energy_above_hull_meV_per_atom": 10, "band_gap_eV": 5.88, "magnetic_order": "none"}, "notes_on_the_results": {"notes": ["With 2% less and more volume (steps of 0.02 in ln V), and the shape and atoms relaxed, the pressure changes by +1.25 and −1.13 GPa, which is a bulk modulus of 59.6 GPa. Each 1% of volume changes a by 0.29%, b by 0.38% and c by 0.34%, and the angles too.", "The r²SCAN gap changes by +75 meV when squeezed and by −77 meV when stretched, so dE/d ln V is −3.80 eV and dE/dP is 63.7 meV per GPa.", "The least direct gap changes by +64 meV when squeezed and by −64 meV when stretched, so its dE/d ln V is −3.21 eV and its dE/dP is 53.8 meV per GPa."]}, "run_times": {"this_property": ["r²SCAN relaxation in a fixed cell, 9 runs (22 atoms, 144 k-points): from 12 s (2 steps) to 39 s (5 steps) on 16 vCPUs, summing to 3.4 min.", "r²SCAN single point with band energies, 3 runs (22 atoms, 36 k-points, bands at 59 k-points): 11 to 12 s each on 16 vCPUs (Intel Xeon), summing to 35 s.", "Together these used 63 vCPU-minutes."]}}